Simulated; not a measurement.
{"formula": "KSi2P3", "space_group": "C2/c", "property": "relaxed structure and ground state", "method": {"name": "SCAN", "program": "VASP 6.6.1", "in_general": "The crystal is relaxed with density functional theory in VASP, a plane-wave PAW code, using SCAN, a meta-GGA functional, with spin. DFT starts from a learned potential's guess (PET-MAD or PET-OMat) where that lies near the starting structure, and from the starting structure too where the guess goes far. A few collinear magnetic orders are tried wherever a moment survives, and the relaxation keeps the starting symmetry unless such an order lowers it. All this is at 0 K, for perfectly ordered crystals, without zero-point energy, spin–orbit coupling, a Hubbard U or long-range dispersion forces. VASP gives the energies, forces and stresses, and our own optimiser moves the atoms and the cell, with the stress corrected for the finite cutoff."}, "structure": {"cell": {"a": 10.154, "b": 10.154, "c": 21.06, "beta": 97}, "sites": [["K", "8f", 0.079, 0.1874, 0.0678], ["K", "8f", 0.1706, 0.4366, 0.432], ["Si", "4e", 0, 0.06, 0.25], ["Si", "4e", 0, 0.5639, 0.25], ["Si", "8f", 0.0314, 0.1881, 0.8741], ["Si", "8f", 0.2187, 0.4382, 0.6263], ["Si", "8f", 0.2481, 0.1881, 0.75], ["P", "8f", 0.0776, 0.3139, 0.5635], ["P", "8f", 0.1018, 0.4303, 0.185], ["P", "8f", 0.1152, 0.0562, 0.6836], ["P", "8f", 0.1349, 0.1935, 0.3151], ["P", "8f", 0.1488, 0.32, 0.8163], ["P", "8f", 0.1725, 0.063, 0.9366]], "relaxed_in": "SCAN", "starting_structure": "a measured one from the Crystallography Open Database", "before_relaxation": {"space_group": "C2/c", "cell": {"a": 10.133, "b": 10.138, "c": 21.118, "beta": 96.88}, "sites": [["K", "8f", 0.079, 0.1879, 0.067], ["K", "8f", 0.1706, 0.4373, 0.433], ["Si", "4e", 0, 0.061, 0.25], ["Si", "4e", 0, 0.564, 0.25], ["Si", "8f", 0.031, 0.1875, 0.8736], ["Si", "8f", 0.2192, 0.4375, 0.6266], ["Si", "8f", 0.2484, 0.1877, 0.75], ["P", "8f", 0.0787, 0.3125, 0.5639], ["P", "8f", 0.1013, 0.4301, 0.1847], ["P", "8f", 0.1156, 0.0556, 0.6838], ["P", "8f", 0.134, 0.1953, 0.3153], ["P", "8f", 0.1488, 0.3195, 0.8164], ["P", "8f", 0.1718, 0.0623, 0.9361]]}}, "values": {"volume_Å3_per_atom": 22.45, "density_g_per_cm3": 2.32, "formation_energy_eV_per_atom": -0.443, "band_gap_eV": 1.22, "least_direct_gap_eV": 1.32, "magnetic_order": "none"}, "measured": ["Measured at an unlisted temperature: a = 10.133 Å, b = 10.138 Å, c = 21.118 Å and β = 96.88° (Feng et al., Journal of Solid State Chemistry, 2013; COD 1562574). The relaxed volume is 0.1% larger. In the measured cell, the relaxed fractional coordinates put every atom within 0.03 Å of its measured place."], "notes_on_the_results": {"notes": ["Relaxed KSi₂P₃: space group C2/c, 48 atoms in the primitive cell, 22.45 Å³ per atom, 2.32 g/cm³", "Neighbours: K1 and K2 have 8 P at 3.28 to 3.60 Å and 2 K at 3.58 to 3.60 Å. Si1, Si2 and Si5 have 4 P at 2.26 to 2.27 Å [SiP₄ tetrahedron, angles 105 to 117°]. Si3 and Si4 have 4 P at 2.22 to 2.25 Å [SiP₄ tetrahedron, angles 107 to 115°]. P1 and P6 have 2 Si at 2.22 Å (108° apart) and 4 K at 3.28 to 3.60 Å. P2, P3, P4 and P5 have 3 Si at 2.25 to 2.27 Å and 2 K at 3.46 to 3.48 Å. The shortest Si–Si distance is 3.56 Å.", "Formation energy: −0.443 eV per atom, from bcc K (space group Im-3m), Si (space group Fd-3m) and black P (space group Cmce; measured enthalpies usually start from red P or else from white P, which lies higher).", "Magnetism: no moments survive from a start with parallel spins.", "Band gap (SCAN): 1.22 eV, indirect, from a point near k = (0.27, 0.27, 0) to Γ. At their nearest, the two edges' k-points lie 0.23 Å⁻¹ apart. The least direct gap is 1.32 eV, at Γ. Here k is in the reciprocal axes of the conventional cell."]}, "run_times": {"this_calculation": ["The learned potential PET-MAD, first guess at the structure, which DFT may not use (48 atoms): 13 s on 4 vCPUs (AMD EPYC).", "VASP, SCAN single point, 2 runs (48 atoms): 6.8 min (9 k-points, spin-polarised, light settings) and 7.7 min (24 k-points) on 16 vCPUs (AMD EPYC).", "The learned potential PET-OMat, finite-difference Hessian to precondition DFT's relaxation (48 atoms): 17 s on 4 vCPUs (AMD EPYC).", "VASP, SCAN relaxation (48 atoms, 9 k-points, 7 steps): 18 min on 16 vCPUs (AMD EPYC).", "VASP, SCAN single point with band energies (48 atoms, 15 k-points, bands at 86 k-points): 78 min on 16 vCPUs (AMD EPYC).", "Together these used 29 vCPU-hours."]}}